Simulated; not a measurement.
{"formula": "La2ScMg5", "space_group": "I4/mmm", "property": "electric field gradients and quadrupole couplings", "method": {"name": "r²SCAN", "program": "dft", "known_error": "In our tests on 74 crystals, none a known magnet or with a U, 83 quadrupole couplings lay typically 10% from the measured ones, but small ones can be far off, and in four salts with nearly degenerate d orbitals Fe's Mössbauer splittings were mostly 1.6 to 3 times too large."}, "notes": ["The gradients are for atoms at rest. Vzz is the tensor's principal value of largest size. A coupling is the size of eQVzz/h, for the isotope's tabulated quadrupole moment Q (Stone, IAEA, INDC(NDS)-0833, 2021). A site's number counts its element's sites in the structure's order.", "The gradients are those of the magnetic state, whose order, uneven filling of the orbitals or slight distortion can give a site a gradient or an asymmetry that the structure's symmetry forbids. Where it makes a site's atoms differ, the largest is given. An NQR line leaves out the hyperfine field of that order, which would split it."], "caution": "Some of these results are doubtful; see the notes after them.", "values": {"sites": {"La": {"Vzz_1e21_V_per_m2": -10.5, "asymmetry": 0.0, "isotope": "139La", "quadrupole_coupling_size_MHz": 52.2, "highest_NQR_line_MHz": 11.2}, "Sc": {"Vzz_1e21_V_per_m2": -0.31, "asymmetry": 0.0, "Vzz_axis": "along c", "isotope": "45Sc", "quadrupole_coupling_size_MHz": 1.65, "highest_NQR_line_MHz": 0.354}, "Mg1": {"Vzz_1e21_V_per_m2": 0.48, "asymmetry": 0.0, "isotope": "25Mg", "quadrupole_coupling_size_MHz": 2.3, "highest_NQR_line_MHz": 0.689}, "Mg2": {"Vzz_1e21_V_per_m2": 0.46, "asymmetry": 0.42, "isotope": "25Mg", "quadrupole_coupling_size_MHz": 2.22, "highest_NQR_line_MHz": 0.646}}}, "structure": {"cell": {"a": 5.083, "c": 16.622}, "sites": [["La", "4e", 0, 0, 0.2586], ["Sc", "2a", 0, 0, 0], ["Mg", "2b", 0, 0, 0.5], ["Mg", "8g", 0, 0.5, 0.1068]], "relaxed_in": "r²SCAN", "starting_structure": "a calculated one from the Alexandria database"}, "ground_state": {"method": "r²SCAN", "program": "dft", "energy_above_hull_meV_per_atom": 69, "magnetic_order": "ferromagnetic", "kind_of_order_is_decided_in_this_method": false}, "notes_on_the_results": {"notes": ["At La, Mg1 and Mg2, a coarser mesh of k-points may change the gradient by up to a quarter, or by 0.04 × 10²¹ V/m² where it is small.", "The remaining notes are on the crystal's structure and ground state.", "The magnetic order is undecided, since a rougher run with opposed spins, which are slight within the atomic spheres, ended near or below parallel spins and wasn't followed up. DFT often gives a metal weak moments that the real one lacks, so this one's may not be real."]}, "run_times": {"this_property": ["r²SCAN single point with electric field gradients, 2 runs (8 atoms, spin-polarised): 31 s (972 k-points) and 49 s (1,944 k-points) on 16 vCPUs (AMD EPYC)."]}}